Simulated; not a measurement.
{"formula": "HfRuRh2B", "space_group": "P4/mmm", "property": "optical response and colour of a metal", "method": {"name": "r²SCAN", "program": "dft", "known_error": "In our tests on 21 metals, its reflectance near 633 nm missed the measured one by 4 percentage points in the median, but by 19 to 28 in copper, TiN and AuAl₂, and in an earlier test by 38 in VN."}, "notes": ["The spectrum is that of independent particles, without local fields or spin–orbit coupling. The free electrons' damping isn't calculated, but taken as 0.1 eV. The transitions between bands are smeared by 0.1 eV, and their lifetimes, which would smooth peaks and dips, are left out.", "A reflectance is a flat surface's at normal incidence, and the colour is that of its mirror reflection in daylight. They and ε are means over polarisations. The film is free-standing and has that mean ε, and the sunlight is AM1.5G. The sphere is far smaller than the wavelength, and a value for a range is a mean over photon energy. The dip is the lowest clear local minimum from 390 to 750 nm, and its place is only rough.", "The lowest plasmon is taken as the first energy at which ε₁ rises through zero with an ε₂ under 2, or under 5 if that zero is sharp. The strongest peak of energy loss can lie far higher. Over 8 eV ε₁ often grazes zero, so the plasmon can be many eV wide, and another zero could have counted. Its energy hasn't been tested against measurement."], "structure": {"cell": {"a": 4.077, "c": 4.122}, "sites": [["Hf", "1a", 0, 0, 0], ["Ru", "1c", 0.5, 0.5, 0], ["Rh", "2e", 0, 0.5, 0.5], ["B", "1d", 0.5, 0.5, 0.5]], "relaxed_in": "r²SCAN", "starting_structure": "a calculated one from the Alexandria database"}, "values": {"unscreened_plasma_energy_of_free_electrons_eV": 3.53, "least_unscreened_plasma_energy_over_polarisations_eV": 3.09, "polarisation_of_plasmon_and_onset": "along c", "lowest_plasmon_eV": 13.38, "interband_onset_eV": null, "reflectance_percent": {"450 nm": 50, "550 nm": 44, "633 nm": 49, "650 nm": 50}, "permittivity_at_633_nm": {"ε1": 11, "ε2": 21}, "dip_in_reflectance": {"wavelength_nm": 540, "reflectance_percent": 43}, "interband_ε2": {"0.5 eV": 23, "0.75 eV": 17, "1 eV": 9.0, "1.25 eV": 15, "1.5 eV": 20, "2 eV": 20, "3 eV": 27, "5 eV": 12}, "colour_CIELAB": {"L*": 73, "a*": 5, "b*": -6, "C*": 8}, "sunlight_absorbed_by_an_opaque_piece_percent": 50, "daylight_through_a_10_nm_film_percent": 24, "width_of_hyperbolic_range_eV": 0.0, "absorption_of_a_small_sphere_in_water_um2_per_um3": {"400 to 700 nm": 7.2, "700 to 1350 nm": 3.8}, "mean_interband_ε2_from_800_to_2500_nm": 16}, "ground_state": {"method": "r²SCAN", "program": "dft", "energy_above_hull_meV_per_atom": 66, "magnetic_order": "none"}, "notes_on_the_results": {"notes": ["The free electrons' plasma energy is 3.53 eV (3.1 across c and 4.3 along c). The plasmon is given for light polarised along c, where the crystal conducts best. That polarisation's ε₁ first rises through zero at 1.04 eV, but with an ε₂ of 7.8 that is too damped to count as a plasmon. The lowest zero that is sharp, or has little loss, is the plasmon at 13.38 eV.", "Up to 8 eV, the mean ε₂ of the transitions between bands has local peaks of 22 at 1.8 eV and 28 at 3.3 eV. For light polarised along c, the ε₂ of the transitions between bands is already over 1 at 0.3 eV, the lowest energy that is looked at, so no onset is given. A clear window, in which it stays under 1 just above the plasmon, is looked for only where the plasmon lies under 5 eV.", "At 633 nm, depending on the polarisation, it reflects 52% across c and 43% along c, a contrast of 9 points.", "Between 0.5 and 5 eV, a small sphere of it in water absorbs with its most prominent peak at 1.02 eV, where its cross-section for each volume is 5.4 μm² per μm³ and ε is −2.0 + 8.4i for the polarisation that absorbs most. By 5 eV that cross-section has risen further, to 44. The sphere's plasmon needs ε₁ near −3.5 and a small ε₂.", "From 0.59 eV to 1.04 eV, ε₁ is negative for one polarisation and positive for another, and that is the widest of several such stretches. But to count as hyperbolic it has to be larger in size than ε₂ in both, and no such range is 0.05 eV wide. Within that stretch it comes nearest at 0.88 eV, where ε is 12 + 13i across c and −13 + 16i along c."]}, "run_times": {"this_property": ["r²SCAN single point with independent-particle optics (5 atoms, 864 k-points, 82 bands, k·p interpolation between the k-points): 62 s on 4 vCPUs (Intel Xeon)."]}}